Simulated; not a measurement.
{"material": "amorphous W₆₅N₃₅", "family": "amorphous metals", "design": {"base": "W", "second": "N", "second_percent": 35, "third": null, "third_percent": 0, "fourth": null, "fourth_percent": 0}, "nominal_atomic_percent": {"N": 35.0, "W": 65.0}, "method": "One cell of this glass, which learned potentials quenched from the melt and DFT then relaxed. One cell's values scatter about the glass's. Where there is nitrogen, springs keep its atoms from pairing while a cell is hot, so a real melt might lose that nitrogen as gas. So fast a quench leaves more disorder than a real glass has, and the composition may really crystallise or unmix. VASP then calculated the cells in r²SCAN at one k-point, without spin. A cell counts as relaxed if no force is over 0.15 eV/Å. For the moduli, our DFT code relaxed the atoms of this cell further, to a tolerance of 0.01 eV/Å, in r²SCAN at one k-point, at VASP's volume and with spin treated as in VASP. No atom moved by more than 0.03 Å. Our DFT code then relaxed the atoms again under each of six strains, at ±1%. A cell gives no moduli if an atom then moves by over 0.15 Å. One k-point is coarse for a metal, so a finer mesh could move the moduli either way. The moduli are Voigt's averages, an upper bound. Neighbours are counted within the mean of their solid-angle shells (but within 0.4 Å of the sum of their covalent radii for a pair with N), and their means are over the atoms. The mean bond length averages each kind of bond's median. The formation energy is from the elements' crystals and molecules, whose runs had their own cutoff and k-meshes, with no correction.", "check_against_measurements": {"summary": "Against measurements on amorphous metals, this method's mean error, and its root-mean-square error in a change, were: density 3% high and 9% (31 cases); Young's modulus 9% low and 17% (58 cases, and 2 with no value). Over amorphous materials of all sorts, they were 1% high and 2% for 50 bond lengths, and 1% high and 13% for 53 coordination numbers. No formation energy or thermal conductivity was compared. Magnetisations were compared almost only for alloys rich in Fe, Co and Ni. The spins start parallel, so a dilute alloy can keep a moment here and really be no ferromagnet, as Co₄₅Y₅₅ did, with 0.12 T. Moduli for which DFT relaxed the atoms under strain, as here, weren't compared with measurements. In those that were, a learned potential proposed how the atoms shift, which relaxes them less fully, and so gives stiffer values. So this record's method is probably further below measured moduli, on average, than that comparison shows.", "properties": {"density": {"bar": "missed, with an error in a change of 9%, against a bar of 5.5% and 80% for predicting no change", "least_change_taken_as_resolved": "10%"}, "Young's modulus": {"bar": "unchecked", "least_change_taken_as_resolved": "22%"}}}, "atoms_in_the_cell": {"N": 34, "W": 63}, "density_g_per_cm3": 15.366, "youngs_modulus_gpa": 199.367, "mean_coordination": 9.072, "mean_bond_length_angstrom": 2.622, "formation_energy_ev_per_atom": 0.055, "bulk_modulus_gpa": 249.618, "shear_modulus_gpa": 72.927, "failures": [], "structure_from_the_learned_potential": {"cubic_cell_side_angstrom": 10.939, "positions_angstrom": {"N": [[4.212, 3.546, 0.078], [8.872, 8.198, 3.034], [4.84, 2.505, 5.589], [3.89, 0.657, 9.539], [7.981, 1.704, 5.415], [1.265, 1.855, 9.232], [6.283, 7.044, 7.841], [5.361, 1.406, 1.698], [3.499, 7.635, 7.292], [10.401, 10.701, 0.928], [2.236, 3.385, 5.521], [3.224, 3.892, 2.766], [0.312, 10.174, 9.413], [5.796, 10.339, 3.603], [4.456, 10.495, 6.097], [8.226, 0.715, 2.123], [5.678, 2.9, 8.539], [7.234, 4.194, 6.431], [7.392, 2.3, 10.505], [5.218, 6.503, 10.339], [7.578, 4.96, 9.781], [3.235, 1.025, 3.901], [9.818, 2.957, 0.817], [7.024, 10.358, 7.739], [10.262, 3.688, 4.414], [5.852, 7.969, 4.968], [7.988, 6.791, 6.085], [10.289, 2.993, 8.128], [2.767, 3.999, 8.441], [3.856, 6.661, 1.729], [6.687, 4.395, 1.253], [10.302, 5.229, 10.253], [8.869, 5.131, 2.853], [4.436, 5.122, 6.487]], "W": [[4.621, 7.883, 8.83], [8.685, 2.797, 6.939], [4.247, 3.362, 7.432], [4.878, 6.811, 3.413], [10.007, 7.0, 9.246], [5.462, 7.964, 0.944], [9.699, 9.469, 4.506], [5.095, 3.328, 2.041], [3.195, 6.701, 10.746], [6.563, 3.081, 4.87], [6.816, 4.997, 3.139], [1.134, 8.087, 4.771], [0.671, 2.368, 4.691], [6.366, 9.76, 5.764], [8.812, 1.055, 0.168], [4.002, 4.198, 4.589], [2.033, 1.991, 2.546], [1.542, 7.034, 7.671], [2.134, 5.862, 2.892], [1.642, 10.554, 3.873], [6.075, 3.686, 10.391], [4.872, 10.633, 8.143], [3.94, 9.755, 10.659], [6.576, 10.599, 1.425], [0.953, 5.107, 5.252], [4.071, 9.089, 4.409], [10.789, 9.163, 7.634], [9.104, 3.432, 9.774], [7.991, 5.515, 7.797], [10.34, 1.005, 8.636], [1.484, 5.107, 9.471], [6.114, 6.009, 5.724], [10.895, 8.945, 1.954], [3.792, 1.502, 0.339], [8.651, 0.104, 6.575], [10.708, 3.996, 2.443], [0.653, 2.306, 0.119], [10.197, 0.54, 2.831], [7.087, 1.424, 8.681], [2.414, 4.062, 0.867], [3.295, 6.602, 5.588], [7.084, 7.042, 9.825], [6.914, 8.593, 3.183], [2.602, 8.396, 2.016], [1.38, 2.815, 7.431], [8.712, 5.312, 0.759], [1.295, 8.435, 10.175], [6.857, 9.774, 9.884], [2.067, 0.063, 8.824], [0.459, 0.258, 6.151], [1.555, 10.822, 0.951], [8.823, 4.94, 5.062], [9.978, 7.075, 6.155], [4.056, 10.838, 2.444], [7.6, 0.429, 4.026], [7.955, 8.388, 7.548], [10.534, 4.919, 7.522], [0.407, 6.336, 0.827], [2.664, 9.435, 6.621], [10.246, 6.656, 3.252], [9.481, 9.522, 10.252], [3.239, 1.261, 5.95], [8.464, 7.866, 1.031]]}}, "structure_relaxed_by_dft": {"cubic_cell_side_angstrom": 10.922, "positions_angstrom": {"N": [[4.292, 3.542, 0.109], [8.947, 8.426, 2.842], [4.756, 2.527, 5.696], [3.847, 0.749, 9.554], [7.637, 1.508, 5.559], [1.285, 1.865, 9.235], [6.37, 8.114, 8.423], [5.382, 1.441, 1.728], [3.382, 7.507, 7.35], [10.309, 10.625, 1.008], [2.196, 3.437, 5.38], [3.224, 3.975, 2.707], [0.304, 10.131, 9.395], [5.758, 10.285, 3.647], [4.413, 10.544, 6.111], [8.145, 0.661, 2.096], [5.756, 2.975, 8.526], [7.427, 4.15, 6.194], [7.458, 2.323, 10.534], [5.092, 6.507, 10.238], [7.663, 4.942, 9.732], [3.204, 1.023, 3.949], [9.875, 2.848, 0.793], [6.976, 10.462, 7.739], [9.67, 2.59, 3.694], [5.859, 7.916, 5.071], [7.828, 6.931, 6.481], [10.321, 2.921, 8.113], [2.82, 4.091, 8.424], [3.866, 6.642, 1.682], [6.683, 4.479, 1.263], [10.335, 5.23, 10.301], [8.979, 4.853, 2.734], [4.67, 5.129, 6.392]], "W": [[4.486, 8.153, 8.792], [8.678, 2.643, 6.952], [4.334, 3.485, 7.441], [4.815, 6.824, 3.345], [10.038, 6.909, 9.186], [5.463, 8.029, 0.924], [9.636, 9.427, 4.552], [5.176, 3.404, 2.132], [3.15, 6.695, 10.74], [6.474, 2.99, 4.784], [6.977, 5.102, 3.159], [1.109, 8.091, 4.702], [0.37, 2.598, 4.914], [6.29, 9.761, 5.766], [8.816, 1.022, 0.122], [3.963, 4.12, 4.548], [2.027, 2.042, 2.608], [1.407, 6.894, 7.56], [2.035, 5.942, 2.865], [1.543, 10.611, 3.866], [6.137, 3.67, 10.409], [4.782, 10.753, 8.1], [3.791, 9.8, 10.681], [6.528, 10.578, 1.441], [1.103, 5.21, 5.17], [4.05, 9.024, 4.354], [10.913, 9.133, 7.568], [9.194, 3.426, 9.74], [8.125, 5.352, 7.759], [10.355, 0.989, 8.693], [1.472, 5.112, 9.447], [6.364, 5.947, 5.554], [10.865, 8.904, 2.044], [3.824, 1.534, 0.422], [8.695, 0.013, 6.561], [10.792, 3.939, 2.402], [0.743, 2.304, 0.151], [10.157, 0.847, 2.818], [7.106, 1.418, 8.731], [2.467, 4.096, 0.795], [3.449, 6.582, 5.582], [6.939, 6.858, 9.839], [6.943, 8.501, 3.262], [2.617, 8.43, 2.068], [1.536, 2.754, 7.46], [8.696, 5.3, 0.737], [1.343, 8.442, 10.197], [6.875, 9.764, 9.891], [2.065, 0.072, 8.817], [0.389, 0.332, 6.173], [1.481, 10.874, 1.05], [9.073, 4.328, 4.757], [9.835, 6.96, 6.046], [4.006, 10.849, 2.476], [7.583, 0.358, 3.988], [8.141, 8.552, 7.631], [10.555, 4.728, 7.24], [0.367, 6.451, 0.854], [2.661, 9.336, 6.58], [9.873, 6.612, 3.334], [9.521, 9.434, 10.233], [3.14, 1.23, 5.939], [8.373, 7.787, 0.96]]}}, "run_times": ["tight r²SCAN relaxation in our DFT code, 6 runs (97 to 102 atoms): 27 to 56 s each on 16 vCPUs (AMD EPYC).", "r²SCAN relaxations in our DFT code at a strain of each sign, 14 runs (97 to 102 atoms): 54 to 171 s each on 16 vCPUs (AMD EPYC, Intel Xeon)."]}